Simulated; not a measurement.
{"formula": "MgGaF5", "space_group": "Immm", "property": "Bader charges", "method": {"name": "r²SCAN, with Bader's analysis of the density", "program": "our DFT code", "known_error": "In our tests on over 100 crystals, our DFT code's and VASP's mean charges of an element differed by 0.01 e in the median, and by about 0.3 e at most, in perchlorates, where our DFT code's match a calculation with all the electrons."}, "notes": ["Sites are numbered by element in the order of the structure's list, and are given only where an element's atoms differ by 0.05 e or more.", "A Bader charge is not an oxidation state: in a salt it's usually smaller, and in an alloy it also counts how the atoms share the space.", "Our own script averages the atoms' charges, and gives any maximum of the density on a bond between two like atoms of a non-metal or metalloid to those atoms.", "The remaining notes are on the crystal's structure and ground state.", "The gap of a halide in r²SCAN is typically 25 to 35% too narrow, by our tests."], "values": {"mean_charges_e": {"Mg": 1.82, "Ga": 2.25, "F": -0.81}, "charges_of_unlike_sites_e": {"F1": -0.78, "F2": -0.83, "F3": -0.82}, "mean_basin_volumes_Å3": {"Mg": 5.2, "Ga": 6.2, "F": 14.9}}, "structure": {"cell": {"a": 3.668, "b": 6.238, "c": 7.507}, "sites": [["Mg", "2a", 0, 0, 0], ["Ga", "2c", 0.5, 0.5, 0], ["F", "2d", 0.5, 0, 0.5], ["F", "4h", 0, 0.3044, 0.5], ["F", "4i", 0, 0, 0.251]], "relaxed_in": "r²SCAN", "starting_structure": "a calculated one from the Alexandria database"}, "ground_state": {"method": "r²SCAN", "program": "our DFT code", "energy_above_hull_meV_per_atom": 73, "magnetic_order": "none"}, "notes_on_the_results": {"notes": ["The remaining notes are on the crystal's structure and ground state.", "Another structure of this formula, one built by analogy with a form of BaGaF₅, in space group P2_12_12_1, lies 36 meV per atom below the crystal."]}, "run_times": {"this_property": ["Our DFT code, r²SCAN single point with Bader charges (7 atoms, 500 k-points): 13 s on 4 vCPUs (Intel Xeon)."]}}